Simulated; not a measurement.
{"formula": "Sr3Ag2Sn7", "space_group": "P2/m", "property": "Mössbauer parameters", "of": {"nucleus": "119Sn"}, "method": {"name": "r²SCAN", "program": "dft", "known_error": "In our tests its isomer shifts missed 27 measured ones by 0.12 mm/s on average, and its splittings were typically a quarter off, and too large for tin(II)."}, "notes": ["The parameters are for atoms at rest. Velocities are for the γ ray of 23.87 keV. The splitting has the sign of eQVzz, for the excited level's tabulated quadrupole moment Q of −132 mb (Stone, IAEA, INDC(NDS)-0833, 2021). A site's number counts its element's sites in the structure's order.", "The isomer shift is against CaSnO₃ or SnO₂, from the density at the nucleus by a straight line that is fitted to the measured shifts of 27 sites. How well it ranks similar crystals hasn't been tested.", "Spin–orbit coupling is left out, which can move the gradients at and beside Sn. In our tests it moved some heavy elements' by next to nothing, and Bi's in Bi₂Se₃ by over half.", "Where the asymmetry is near 1, the signs and Vzz's axis say little.", "The remaining notes are on the crystal's structure and ground state.", "r²SCAN puts grey tin, the reference for Sn, about 0.1 eV per atom too far below white tin, the metal (against the real difference in Mehl et al., arXiv:2010.07168). So a metal's formation energy can be about 0.1 eV too high for each Sn atom, as our fit to measured intermetallics also finds, with a wide scatter. That changes its energy above the hull only where elemental Sn is a competing phase."], "structure": {"cell": {"a": 4.757, "b": 4.798, "c": 15.09, "beta": 99.05}, "sites": [["Sr", "1a", 0, 0, 0], ["Sr", "2n", 0.3189, 0.5, 0.6382], ["Ag", "2m", 0.1344, 0, 0.2667], ["Sn", "1e", 0.5, 0.5, 0], ["Sn", "2m", 0.2238, 0, 0.4473], ["Sn", "2m", 0.4163, 0, 0.8336], ["Sn", "2n", 0.0808, 0.5, 0.1654]], "relaxed_in": "r²SCAN", "starting_structure": "a calculated one from the Alexandria database"}, "values": {"sites": {"Sn1": {"isomer_shift_mm_per_s": 2.79, "quadrupole_splitting_mm_per_s": -1.22, "Vzz_1e21_V_per_m2": 14.8, "asymmetry": 0.02, "Vzz_axis": "at 90° to its shortest bond (to Sr)"}, "Sn2": {"isomer_shift_mm_per_s": 1.98, "quadrupole_splitting_mm_per_s": -0.94, "Vzz_1e21_V_per_m2": 10.9, "asymmetry": 0.46, "Vzz_axis": "along a"}, "Sn3": {"isomer_shift_mm_per_s": 2.38, "quadrupole_splitting_mm_per_s": -1.3, "Vzz_1e21_V_per_m2": 13.8, "asymmetry": 0.92, "Vzz_axis": "along b"}, "Sn4": {"isomer_shift_mm_per_s": 2.42, "quadrupole_splitting_mm_per_s": 1.25, "Vzz_1e21_V_per_m2": -13.6, "asymmetry": 0.83, "Vzz_axis": "at 58° to its shortest bond (to Ag)"}}, "mean_isomer_shift_mm_per_s": 2.34}, "ground_state": {"method": "r²SCAN", "program": "dft", "energy_above_hull_meV_per_atom": 55, "magnetic_order": "none"}, "notes_on_the_results": {"notes": ["By Löwdin's projections, Sn1's valence shell holds 1.54 s and 2.33 p electrons, of which the p orbital along the axis of Vzz holds 0.66 electrons, and the two across it 0.83 each on average; Sn3's valence shell holds 1.52 s and 2.73 p electrons, of which the p orbital along the axis of Vzz holds 0.78 electrons, and the two across it 0.98 each on average; Sn4's valence shell holds 1.53 s and 2.69 p electrons, of which the p orbital along the axis of Vzz holds 1.03 electrons, and the two across it 0.83 each on average. These counts move charge from anions to cations, so they compare only between sites with like neighbours, and to about 0.03 electron. In our tests an imbalance of under 0.2 electron followed the gradient poorly. In a few test crystals an s electron was worth about +3.6 mm/s of shift, and a p electron −0.4.", "The remaining notes are on the crystal's structure and ground state.", "The crystal's structure is within 0.1 Å of space group Cmmm."]}, "run_times": {"this_property": ["r²SCAN single point with electric field gradients, 2 runs (12 atoms): 18 s (288 k-points) and 36 s (594 k-points) on 16 vCPUs.", "r²SCAN single point (12 atoms, 270 k-points): 21 s on 16 vCPUs (AMD EPYC).", "Together these used 20 vCPU-minutes."]}}